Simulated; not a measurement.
{"material": "amorphous SiO₂/largely crystalline HfO₂ with an oxide layer of 75% Yb and 25% Ti", "family": "dipole layers between amorphous silica and largely crystalline hafnia", "design": {"dopant": "Ti", "codopant": "Yb", "share": 75}, "added_cations_1e14_per_cm2": {"Ti": 1.81, "Yb": 5.44}, "method": "Learned potentials made this structure. NEP89 quenched the two films, and PET-MAD relaxed them, and then, with every mass set to 25 u, melted the middle of the stack at 5000 K, held it at 3200 K for 4.5 ps, cooled it to 1400 K in 9 ps and then to 100 K, and relaxed it. r²SCAN in VASP at 420 eV (PAW, Γ point, dipole correction) then relaxed it for up to 12 steps, towards 0.12 eV/Å. Atoms tagged 0 stayed where the potentials put them, and those tagged 2 moved as one body. A threshold shift is the vacuum step of a blank, which is the same stack with a layer of HfO₂, less this stack's. The learned potential is poor for open 4f shells, so it melted Lu in place of Yb, and only the DFT relaxation tells the two apart. There Yb is trivalent, with its 4f electrons held in the core, so their levels are left out of the gap. Our DFT code has no PAW file of Eu, Gd or Yb with 4f in the core, so VASP calculated these cells. The undoped ones are our DFT code's.", "check_against_measurements": "This method missed its check: for six elements, differences between mean shifts were 0.32 V off, where 0.25 was allowed and predicting no change gives 0.44. That supports a large change's direction, and not its size. The other quantities are unchecked. Measured with Ti alone, in other stacks: about +0.25 V for 1 nm of its oxide (Maeng et al., Applied Physics Letters 96, 082905, 2010). No measured shift was compared for Yb.", "limits": "There is no silicon channel, gate metal or fixed charge, and the layer was put at the interface by hand. The potentials have no explicit long-range electrostatics. PET-MAD's energies favour large dipoles more than r²SCAN's do, so it probably exaggerates differences between layers. The slab's free faces can set its gap. The melt's height is fixed by an assumed volume for each oxide, which the added thickness mostly repeats.", "note": "This is one small glass. Its step scatters from glass to glass by 0.6 to 1.2 V, depending on the layer, so only the mean of many is a prediction. A state's shares are of its weight inside VASP's PAW spheres, and another division would give other shares.", "zero_of_the_shifts": "The blank only adds HfO₂ to HfO₂, which should shift nothing, yet its vacuum step lies 0.26 ± 0.05 V from that of the stack with no layer, for an unknown cause. So the zero of these shifts is unsure by about that much, and those from the blank were mostly more negative than the measured ones. This layer's mean shift is negative from the blank and positive from the stack with no layer, so the calculation doesn't show which way it moves a threshold.", "threshold_shift_of_all_cells_V": {"mean": -0.137, "standard_error": 0.068, "cells": 126, "mean_from_the_stack_with_no_layer": 0.123}, "r2SCAN": {"vacuum_step_hafnia_less_silica_eV": -1.391, "slab_gap_eV": 3.047, "highest_filled_state_shares": {"O": 0.96, "Si": 0.01, "Hf": 0.0, "Yb": 0.03, "Ti": 0.0}, "lowest_empty_state_shares": {"O": 0.09, "Si": 0.0, "Hf": 0.03, "Yb": 0.01, "Ti": 0.87}, "threshold_shift_V": -0.433, "largest_force_left_eV_per_angstrom": 0.459, "dopants": {"Ti": {"effective_coordination_number": 3.97, "oxygen_bond_angstrom": 1.867, "share_of_its_oxygens_on_Si": 0.25, "share_of_its_oxygens_on_Hf": 0.5}, "Yb": {"effective_coordination_number": 5.96, "oxygen_bond_angstrom": 2.245, "share_of_its_oxygens_on_Si": 0.46, "share_of_its_oxygens_on_Hf": 0.5}}, "Si_O_Si_bridges": 42, "oxygens_on_one_Si": 12, "O_O_bonds": 0}, "structure_from_the_learned_potentials": {"cell_angstrom": [10.5, 10.5, 29.0], "elements": "O Si O O O O O O Si Si O O O Si O O O Si O O Si O O O Si Si O Si Si Si Si O O O O O O Si Si O Si O Si O O O O O Si Si O O O Si O O O Si O O Si O Si O O Si Si O O O O O Hf O O O Hf O O O O O O O O O Hf O Hf O O O O O O O Hf O O O O O Hf O Hf O O O Hf O Hf Hf Hf O O O Hf O Hf Hf O O O Hf Hf O Hf O Hf O O Hf O O O Hf O Hf Hf Hf O Hf O O O O Yb O Yb O O Yb Yb O Yb O O O O Ti O O O Yb Ti", "tags": "110000110001111101010001101100011000100010010101110001001001010101101000212111222211222212122122111221111212222212121111211221222122111112122111111111111111111111111", "positions_angstrom": [[1.401, 2.874, 14.706], [0.777, 1.139, 9.397], [7.84, 9.416, 5.764], [8.157, 5.403, 7.553], [1.144, 0.239, 6.011], [3.814, 4.537, 5.751], [6.014, 8.75, 10.367], [6.493, 0.845, 9.895], [5.002, 1.686, 6.286], [2.759, 5.348, 6.714], [5.724, 2.92, 5.54], [3.966, 0.811, 11.661], [4.075, 10.132, 9.42], [4.13, 8.272, 12.929], [7.612, 7.109, 11.274], [5.16, 7.189, 12.272], [7.448, 3.324, 9.062], [9.882, 5.022, 11.55], [1.737, 1.59, 8.133], [3.219, 8.878, 11.696], [8.158, 5.497, 5.926], [0.932, 2.723, 5.813], [3.029, 6.828, 6.132], [9.264, 4.929, 10.002], [9.045, 10.256, 13.821], [9.995, 9.21, 8.816], [9.568, 9.586, 15.251], [3.01, 2.798, 14.36], [6.322, 9.556, 6.33], [4.019, 7.942, 6.748], [8.679, 4.283, 8.604], [5.518, 5.978, 10.019], [9.701, 8.555, 10.269], [1.177, 5.092, 6.613], [6.14, 9.698, 7.948], [0.122, 8.522, 5.768], [3.632, 1.494, 15.005], [4.744, 5.787, 8.61], [5.435, 4.437, 5.995], [9.903, 0.354, 8.866], [6.053, 7.242, 10.943], [5.652, 0.36, 5.67], [0.051, 3.935, 6.39], [5.731, 2.25, 13.023], [9.838, 3.474, 7.785], [5.11, 2.917, 10.452], [8.956, 8.503, 7.804], [1.685, 0.107, 10.348], [3.181, 10.202, 10.768], [6.15, 2.322, 9.262], [4.578, 7.365, 8.184], [5.369, 8.294, 5.916], [9.338, 4.465, 5.437], [9.014, 7.874, 11.58], [8.583, 6.984, 5.526], [2.973, 9.179, 6.657], [0.342, 2.26, 10.408], [1.333, 9.26, 6.614], [5.412, 1.902, 7.831], [3.175, 2.91, 12.679], [9.041, 8.372, 6.182], [4.891, 9.378, 13.785], [1.845, 1.586, 6.513], [7.673, 0.62, 14.066], [5.596, 4.886, 7.557], [4.563, 2.291, 11.89], [5.692, 9.996, 9.427], [3.397, 1.702, 6.103], [10.202, 0.904, 13.568], [3.217, 5.222, 8.296], [0.969, 8.95, 8.171], [6.674, 5.241, 5.296], [6.529, 7.822, 23.278], [0.898, 4.589, 11.77], [10.485, 6.083, 23.651], [1.42, 6.01, 19.798], [8.05, 9.592, 18.457], [9.436, 2.54, 20.08], [2.427, 9.58, 23.698], [5.232, 9.571, 23.647], [2.745, 4.324, 21.874], [0.026, 4.335, 21.688], [6.652, 9.584, 19.893], [6.654, 6.017, 19.697], [2.428, 6.074, 23.692], [8.001, 0.825, 21.887], [6.527, 0.822, 23.274], [7.673, 9.576, 23.704], [0.183, 4.277, 19.6], [0.032, 0.826, 21.691], [6.976, 7.868, 18.007], [10.477, 2.587, 23.642], [2.751, 0.824, 21.883], [4.026, 6.115, 16.397], [5.282, 7.816, 21.689], [8.004, 7.829, 21.893], [2.725, 9.537, 18.036], [4.134, 6.046, 19.962], [6.62, 4.766, 14.722], [5.275, 4.321, 21.681], [2.421, 2.578, 23.693], [1.62, 9.648, 16.346], [5.403, 0.759, 19.506], [9.367, 9.678, 20.043], [2.801, 2.589, 18.468], [0.034, 7.84, 21.698], [1.534, 4.299, 17.859], [7.998, 4.33, 21.881], [3.866, 6.073, 22.164], [7.668, 2.576, 23.693], [9.116, 6.079, 22.177], [1.278, 4.328, 23.271], [2.94, 6.056, 18.308], [5.281, 0.818, 21.686], [1.352, 9.65, 19.476], [5.23, 6.067, 23.643], [5.513, 7.837, 19.566], [9.255, 0.809, 17.882], [0.329, 7.789, 19.582], [8.179, 6.149, 18.131], [5.226, 2.574, 23.64], [9.519, 8.099, 18.026], [4.022, 7.938, 18.18], [1.283, 7.829, 23.281], [1.278, 0.828, 23.276], [4.148, 9.619, 20.032], [3.867, 9.575, 22.17], [7.673, 6.072, 23.702], [9.111, 2.58, 22.168], [6.647, 2.61, 19.262], [10.483, 9.587, 23.662], [3.862, 2.575, 22.163], [4.182, 2.521, 20.043], [4.136, 4.166, 18.059], [3.878, 0.813, 18.072], [7.807, 2.386, 17.525], [6.73, 4.663, 17.519], [6.523, 4.323, 23.269], [0.115, 0.964, 19.525], [9.12, 9.579, 22.182], [2.752, 7.827, 21.886], [5.576, 4.313, 19.532], [1.278, 1.401, 17.763], [9.381, 6.138, 19.869], [6.736, 0.546, 17.787], [1.556, 7.56, 17.872], [0.643, 2.642, 12.387], [6.333, 2.531, 15.984], [5.516, 0.645, 14.563], [8.906, 9.047, 12.718], [3.17, 7.341, 13.852], [10.475, 4.387, 16.23], [0.367, 0.862, 15.836], [3.799, 4.138, 14.893], [0.174, 7.87, 16.145], [9.116, 3.878, 12.57], [9.271, 4.124, 18.096], [1.464, 2.634, 19.943], [1.317, 6.014, 15.475], [5.614, 4.312, 16.008], [9.094, 2.715, 15.794], [9.845, 6.582, 12.084], [9.269, 6.131, 16.391], [7.746, 2.963, 13.999], [3.028, 5.94, 14.96]]}, "structure_after_r2SCAN": {"cell_angstrom": [10.5, 10.5, 29.0], "elements": "O Si O O O O O O Si Si O O O Si O O O Si O O Si O O O Si Si O Si Si Si Si O O O O O O Si Si O Si O Si O O O O O Si Si O O O Si O O O Si O O Si O Si O O Si Si O O O O O Hf O O O Hf O O O O O O O O O Hf O Hf O O O O O O O Hf O O O O O Hf O Hf O O O Hf O Hf Hf Hf O O O Hf O Hf Hf O O O Hf Hf O Hf O Hf O O Hf O O O Hf O Hf Hf Hf O Hf O O O O Yb O Yb O O Yb Yb O Yb O O O O Ti O O O Yb Ti", "tags": "110000110001111101010001101100011000100010010101110001001001010101101000212111222211222212122122111221111212222212121111211221222122111112122111111111111111111111111", "positions_angstrom": [[1.579, 3.0, 14.254], [0.671, 1.286, 9.322], [7.84, 9.416, 5.764], [8.157, 5.403, 7.553], [1.144, 0.239, 6.011], [3.814, 4.537, 5.751], [5.803, 8.803, 10.405], [6.457, 0.849, 9.869], [5.002, 1.686, 6.286], [2.759, 5.348, 6.714], [5.724, 2.92, 5.54], [4.16, 0.824, 11.417], [3.972, 10.193, 9.224], [3.998, 8.739, 12.875], [7.463, 7.205, 11.354], [4.908, 7.386, 12.383], [7.448, 3.324, 9.062], [10.045, 5.09, 11.362], [1.737, 1.59, 8.133], [3.109, 9.091, 11.545], [8.158, 5.497, 5.926], [0.932, 2.723, 5.813], [3.029, 6.828, 6.132], [9.288, 5.061, 9.894], [9.078, 10.357, 13.61], [9.995, 9.21, 8.816], [9.634, 9.801, 15.086], [3.203, 3.06, 13.971], [6.322, 9.556, 6.33], [4.019, 7.942, 6.748], [8.679, 4.283, 8.604], [5.384, 6.042, 10.099], [9.637, 8.558, 10.246], [1.177, 5.092, 6.613], [6.14, 9.698, 7.948], [0.122, 8.522, 5.768], [3.833, 2.008, 14.998], [4.744, 5.787, 8.61], [5.435, 4.437, 5.995], [9.903, 0.354, 8.866], [5.887, 7.314, 11.036], [5.652, 0.36, 5.67], [0.051, 3.935, 6.39], [5.78, 2.342, 12.822], [9.838, 3.474, 7.785], [5.117, 3.019, 10.277], [8.956, 8.503, 7.804], [1.656, 0.508, 10.442], [3.141, 10.39, 10.599], [6.168, 2.326, 9.208], [4.578, 7.365, 8.184], [5.369, 8.294, 5.916], [9.338, 4.465, 5.437], [8.944, 7.865, 11.546], [8.583, 6.984, 5.526], [2.973, 9.179, 6.657], [0.073, 2.484, 10.135], [1.333, 9.26, 6.614], [5.412, 1.902, 7.831], [3.208, 2.86, 12.315], [9.041, 8.372, 6.182], [4.815, 9.801, 13.724], [1.845, 1.586, 6.513], [7.72, 0.716, 13.773], [5.596, 4.886, 7.557], [4.666, 2.313, 11.685], [5.597, 10.026, 9.391], [3.397, 1.702, 6.103], [10.296, 0.886, 13.169], [3.217, 5.222, 8.296], [0.969, 8.95, 8.171], [6.674, 5.241, 5.296], [7.116, 8.004, 22.322], [1.089, 4.689, 11.497], [11.072, 6.265, 22.696], [1.996, 6.168, 18.841], [8.689, 9.771, 17.363], [10.022, 2.726, 19.162], [3.014, 9.762, 22.743], [5.819, 9.753, 22.692], [3.332, 4.506, 20.919], [0.613, 4.517, 20.732], [7.254, 9.798, 18.826], [7.213, 6.272, 18.824], [3.014, 6.256, 22.737], [8.588, 1.007, 20.931], [7.114, 1.004, 22.319], [8.26, 9.758, 22.749], [0.771, 4.416, 18.666], [0.619, 1.008, 20.736], [7.522, 8.064, 17.041], [11.064, 2.769, 22.686], [3.338, 1.006, 20.928], [4.606, 6.358, 15.487], [5.869, 7.998, 20.734], [8.591, 8.011, 20.938], [3.146, 9.731, 17.085], [4.699, 6.215, 19.022], [6.881, 4.981, 13.91], [5.862, 4.503, 20.726], [3.008, 2.76, 22.738], [1.926, 9.821, 15.474], [5.992, 0.916, 18.59], [9.922, 9.854, 19.064], [3.385, 2.703, 17.449], [0.621, 8.022, 20.743], [2.044, 4.358, 16.941], [8.585, 4.512, 20.926], [4.452, 6.255, 21.209], [8.255, 2.758, 22.737], [9.703, 6.261, 21.222], [1.865, 4.51, 22.316], [3.48, 6.243, 17.4], [5.868, 1.0, 20.731], [1.931, 9.734, 18.641], [5.817, 6.249, 22.688], [6.077, 8.079, 18.607], [9.843, 1.124, 17.091], [0.892, 7.933, 18.668], [8.738, 6.401, 17.268], [5.813, 2.756, 22.685], [10.083, 8.188, 17.154], [4.523, 8.137, 17.301], [1.87, 8.011, 22.326], [1.865, 1.01, 22.32], [4.748, 9.816, 19.134], [4.454, 9.757, 21.214], [8.26, 6.254, 22.747], [9.698, 2.762, 21.212], [7.154, 2.809, 18.463], [11.07, 9.769, 22.707], [4.449, 2.757, 21.208], [4.683, 2.65, 19.048], [4.673, 4.384, 17.125], [4.62, 0.832, 17.041], [8.303, 2.678, 16.772], [7.252, 4.945, 16.721], [7.11, 4.505, 22.314], [0.713, 1.105, 18.68], [9.707, 9.761, 21.226], [3.339, 8.009, 20.931], [6.118, 4.573, 18.615], [2.007, 1.252, 17.033], [9.958, 6.309, 18.99], [7.31, 0.76, 16.746], [2.106, 7.739, 16.923], [0.796, 2.663, 12.047], [6.645, 2.873, 15.423], [5.723, 0.891, 14.849], [8.939, 9.019, 12.691], [2.873, 7.99, 13.778], [10.821, 4.545, 15.341], [0.669, 1.021, 15.268], [4.102, 4.407, 14.103], [0.783, 7.982, 15.216], [9.382, 3.903, 12.313], [9.764, 4.351, 17.242], [2.038, 2.793, 18.956], [1.858, 5.974, 14.76], [5.936, 4.704, 15.311], [9.377, 2.896, 15.046], [9.856, 6.601, 11.98], [9.744, 6.347, 15.48], [7.814, 3.009, 13.443], [3.474, 6.23, 14.101]]}, "run_times": ["melt and quench of 2 cells with the learned potential PET-MAD, 64 runs (165 atoms): 2,220 to 6,643 s each on 4 vCPUs (AMD EPYC, Intel Xeon).", "r²SCAN relaxation in VASP, 127 runs (165 atoms): 1,233 to 15,288 s each on 16 vCPUs (AMD EPYC, Intel Xeon).", "HSE06 single point in VASP, 4 runs (165 atoms): 1,239 to 1,842 s each on 16 vCPUs (AMD EPYC, Intel Xeon)."]}